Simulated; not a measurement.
{"material": "P6₃/mmc C(0001) on P6₃/mmc Ti₂AlC(0001)", "family": "joints between two conductors", "design": {"substrate": "Ti2AlC", "film": "C P6_3/mmc", "fit": 1}, "method": "One abrupt interface between two stoichiometric slabs in vacuum, at 0 K, with the film strained to the substrate. Indices are on the axes of each space group's standard setting. Each crystal was relaxed beforehand in r²SCAN+rVV10 in VASP. The learned potential PET-MAD ranked its faces and endings, and with D3 chose the arrangement, and but for magnetic metals and some other magnets set the film's thinning and inner displacements and each slab's far face, which DFT holds as they are. r²SCAN+rVV10 in our DFT code (PAW, 480 eV, dipole correction) relaxed up to 6 Å on each side of the interface, and the same atoms of each slab alone, for up to three pairs of endings. The values are those of the pair with the highest work of separation less the cost of its two cuts, which is the potential's less what the bare slabs gain in DFT.", "check_against_measurements": {"summary": "The works were compared with published values for 30 pairs. The 6 pairs of solid elements, whose values rest on estimated surface energies, were 0.27 J/m² off (root mean square), but the 24 of a metal on a carbide, nitride or boride, mostly measured as liquid drops and then raised by 28% (the median by which the solid metals' calculated surface energies exceed their liquids' measured surface tensions), were 1.3 J/m² too high on average, and their differences hardly beat predicting none (1.15 against 1.26 J/m²). The work functions of 41 faces, nearly all of elements, were 0.31 eV off, and 0.11 eV too low on average. Works between other compounds, and the distance, are unchecked. About a fifth of the library was added after this comparison: most of its magnets, ordered alloys and semimetals, every crystal of over 24 atoms, and those with Pr, Nd or a noble gas.", "properties": {"work of separation": {"bar": "missed, with an error in a change of 1.18 J/m², against a bar of 0.45 and 1.44 for predicting no change", "least_change_taken_as_resolved": "1.45 J/m²"}, "contact potential": {"bar": "missed, with an error in a change of 0.41 eV, against a bar of 0.30 and 0.82 for predicting no change", "least_change_taken_as_resolved": "0.45 eV"}}}, "warnings": ["Nothing tests how far the two crystals would react in time, or whether this interface could be grown. Other faces, endings or oxygen contents can give very different values."], "caution": "Some of these results are doubtful; see the notes after them.", "substrate": {"formula": "Ti2AlC", "space_group": "P6_3/mmc", "lattice_lengths_A": [3.052, 3.052, 13.682], "face": "(0001)", "cells_in_the_ending": 1, "outer_planes_before_relaxing": "Ti, C at 1.1 Å, Ti at 2.3 Å", "on_the_relaxed_bare_face": "each element's outermost atom lies at a depth of 0.0 Å for Ti, 1.1 Å for C and 4.6 Å for Al", "bare_work_function_eV": 4.82}, "film": {"formula": "C", "space_group": "P6_3/mmc", "lattice_lengths_A": [2.456, 2.456, 6.64], "face": "(0001)", "cells_in_the_ending": 1, "outer_planes_before_relaxing": "C₂, C₂ at 3.3 Å", "note": "The lattice lengths are the unstrained crystal's, and the bare levels the strained film's.", "bare_work_function_eV": 4.19}, "fit": "19 cells of C(0001) on 12 of Ti₂AlC(0001), with [8-1-70] along [1-100], in 96.8 Å² and 248 atoms; the film is strained by −1.2% and −1.2% in the plane and +0.2% along its normal", "values": {"work_of_separation_J_per_m2": 2.24, "shortest_distance_across_A": 2.2, "contact_potential_eV": -0.63}, "standard_errors": {"contact_potential_eV": 0.14}, "definitions": {"work_of_separation_J_per_m2": "The energy to part the interface into two relaxed slabs, with the film still strained.", "shortest_distance_across_A": "The shortest distance between an atom of the substrate and one of the film.", "contact_potential_eV": "The film's work function less the substrate's, on the bare faces that join.", "standard_errors": "Rough allowances for tied endings, a field in a slab, charge in r²SCAN's bands or a semimetal's gap on the k-mesh. They aren't statistical, and leave out the method's own error."}, "search": ["the learned potential PET-MAD, with D3's dispersion, relaxed 32 placings of 2 pairs of endings, and has a work of separation of 2.07 J/m² for this one", "Ti₂AlC ends, before relaxing and in one cell of its face, in Ti, C at 1.1 Å, Ti at 2.3 Å", "C ends, before relaxing and in one cell of its face, in C₂, C₂ at 3.3 Å"], "other_endings": [], "bonding": "shortest distance across 2.20 Å (C–Ti, the film's atom first); contacts within 1.17 times their covalent radii and 0.7 Å of both atoms' shortest: C–Ti 53.7 per nm² at 2.20–2.75 Å", "structure": {"cell_A": [[0.0, 10.572, 0.0], [-9.156, -5.286, 0.0], [0.0, 0.0, 38.4]], "symbols": "Al Ti C Ti Al Ti C Ti Al Ti C Ti Al Ti C Ti Al Ti C Ti Al Ti C Ti Al Ti C Ti Al Ti C Ti Al Ti C Ti Al Ti C Ti Al Ti C Ti Al Ti C Ti Al Ti C Ti Al Ti C Ti Al Ti C Ti Al Ti C Ti Al Ti C Ti Al Ti C Ti Al Ti C Ti Al Ti C Ti Al Ti C Ti Al Ti C Ti Al Ti C Ti Al Ti C Ti C C C C C C C C C C C C C C C C C C C C C C C C C C C C C C C C C C C C C C C C C C C C C C C C C C C C C C C C C C C C C C C C C C C C C C C C C C C C C C C C C C C C C C C C C C C C C C C C C C C C C C C C C C C C C C C C C C C C C C C C C C C C C C C C C C C C C C C C C C C C C C C C C C C C C C C C", "substrate_atoms": 96, "positions_from_the_learned_potential_A": [[-7.62, -0.88, 7.32], [-6.1, -1.76, 9.55], [-7.63, -2.64, 10.71], [-7.63, -0.88, 11.86], [-6.1, -1.76, 14.11], [-7.62, -0.89, 16.35], [-7.61, -2.65, 17.54], [-6.08, -1.78, 18.66], [-4.57, -0.88, 7.32], [-3.05, 8.81, 9.55], [-4.58, 7.93, 10.71], [-4.58, -0.88, 11.86], [-3.05, -1.76, 14.11], [-4.58, -0.88, 16.35], [-4.57, 7.93, 17.51], [-3.04, -1.75, 18.64], [-6.1, 1.76, 7.32], [-4.58, 0.88, 9.55], [-6.1, -0.0, 10.71], [-6.1, 1.76, 11.86], [-4.58, 0.88, 14.11], [-6.1, 1.76, 16.35], [-6.1, -0.01, 17.52], [-4.6, 0.88, 18.67], [-7.62, 4.4, 7.32], [-6.1, 3.52, 9.55], [-7.63, 2.64, 10.71], [-7.63, 4.4, 11.86], [-6.1, 3.52, 14.11], [-7.63, 4.4, 16.35], [-7.63, 2.63, 17.52], [-6.12, 3.52, 18.63], [-3.05, 1.76, 7.32], [-1.52, 0.88, 9.55], [-3.05, -0.0, 10.71], [-3.05, 1.76, 11.86], [-1.53, 0.88, 14.11], [-3.06, 1.76, 16.35], [-3.06, 0.0, 17.52], [-1.54, 0.87, 18.63], [-4.57, 4.4, 7.32], [-3.05, 3.52, 9.55], [-4.58, 2.64, 10.71], [-4.58, 4.4, 11.86], [-3.05, 3.52, 14.11], [-4.58, 4.39, 16.35], [-4.58, 2.63, 17.53], [-3.03, 3.53, 18.6], [-6.1, 7.05, 7.32], [-4.58, 6.17, 9.55], [-6.1, 5.29, 10.71], [-6.1, 7.05, 11.86], [-4.58, 6.17, 14.11], [-6.1, 7.04, 16.35], [-6.1, 5.28, 17.53], [-4.56, 6.17, 18.62], [-9.15, -3.53, 7.32], [-7.63, 6.17, 9.55], [-9.15, 5.29, 10.71], [-9.15, -3.52, 11.86], [-7.63, -4.41, 14.11], [-9.15, -3.53, 16.35], [-9.15, -5.28, 17.52], [-7.63, 6.15, 18.65], [-1.52, 4.4, 7.32], [-9.15, -1.76, 9.55], [-1.52, 2.64, 10.71], [-1.52, 4.4, 11.86], [0.0, 3.52, 14.11], [-1.52, 4.4, 16.32], [-1.52, 2.63, 17.51], [-0.01, 3.54, 18.61], [-3.05, 7.05, 7.32], [-1.52, 6.17, 9.55], [-3.05, 5.29, 10.71], [-3.05, 7.05, 11.86], [-1.53, 6.17, 14.11], [-3.05, 7.05, 16.34], [-3.06, 5.28, 17.49], [-1.54, 6.15, 18.59], [-9.15, 1.76, 7.32], [-7.63, 0.88, 9.55], [-9.15, -0.0, 10.71], [-9.15, 1.76, 11.86], [-7.63, 0.88, 14.11], [-0.0, 7.05, 16.35], [-9.15, -0.0, 17.5], [-7.63, 0.86, 18.63], [-1.52, 9.69, 7.32], [-9.15, 3.52, 9.55], [-1.52, 7.93, 10.71], [-1.52, 9.69, 11.86], [0.0, 8.81, 14.11], [-1.52, 9.69, 16.35], [-1.53, 7.94, 17.53], [-9.14, 3.52, 18.64], [-8.49, 0.83, 31.08], [-0.46, 5.28, 31.08], [-8.47, 0.83, 27.56], [-0.6, 6.67, 27.56], [-8.49, 0.85, 24.1], [-0.46, 5.3, 24.11], [-8.51, 0.85, 20.79], [-0.64, 6.7, 20.77], [-8.97, 5.0, 31.08], [-0.94, 9.45, 31.08], [-8.95, 5.0, 27.56], [-1.08, 0.27, 27.56], [-8.97, 5.02, 24.12], [-0.94, 9.47, 24.11], [-8.99, 5.03, 20.81], [-1.12, 0.31, 20.84], [-0.78, 8.06, 31.08], [-1.9, 7.23, 31.08], [-0.76, 8.06, 27.56], [-2.05, 8.62, 27.56], [-0.78, 8.08, 24.12], [-1.91, 7.25, 24.1], [-0.78, 8.1, 20.81], [-2.08, 8.66, 20.78], [-1.74, 5.84, 31.08], [-2.87, 5.0, 31.08], [-1.73, 5.84, 27.56], [-3.01, 6.39, 27.56], [-1.74, 5.86, 24.1], [-2.87, 5.02, 24.1], [-1.76, 5.87, 20.79], [-3.04, 6.42, 20.69], [-0.3, 3.89, 31.08], [-1.42, 3.05, 31.08], [-0.28, 3.89, 27.56], [-1.56, 4.45, 27.56], [-0.3, 3.91, 24.11], [-1.42, 3.07, 24.11], [-0.31, 3.92, 20.8], [-1.6, 4.47, 20.59], [-1.26, 1.66, 31.08], [-2.39, 0.83, 31.08], [-1.24, 1.66, 27.56], [-2.53, 2.22, 27.56], [-1.26, 1.69, 24.11], [-2.39, 0.85, 24.1], [-1.28, 1.69, 20.81], [-2.56, 2.25, 20.72], [-2.22, -0.56, 31.08], [-3.35, -1.4, 31.08], [-2.21, -0.56, 27.56], [-3.49, -0.0, 27.56], [-2.23, -0.54, 24.1], [-3.35, -1.38, 24.08], [-2.24, -0.52, 20.68], [-3.53, 0.03, 20.73], [-3.19, 7.78, 31.08], [-4.31, 6.95, 31.08], [-3.17, 7.79, 27.56], [-4.46, -2.23, 27.56], [-3.19, 7.81, 24.1], [-4.32, 6.97, 24.1], [-3.19, 7.83, 20.77], [-4.48, -2.2, 20.69], [-4.15, 5.56, 31.08], [-5.28, 4.72, 31.08], [-4.13, 5.56, 27.56], [-5.42, 6.12, 27.56], [-4.15, 5.58, 24.1], [-5.28, 4.75, 24.12], [-4.17, 5.59, 20.81], [-5.45, 6.14, 20.8], [-5.12, 3.33, 31.08], [-6.24, 2.5, 31.08], [-5.1, 3.33, 27.56], [-6.38, 3.89, 27.56], [-5.12, 3.36, 24.11], [-6.24, 2.52, 24.11], [-5.14, 3.37, 20.8], [-6.42, 3.92, 20.88], [-2.71, 3.61, 31.08], [-3.83, 2.78, 31.08], [-2.69, 3.61, 27.56], [-3.97, 4.17, 27.56], [-2.71, 3.63, 24.11], [-3.83, 2.8, 24.1], [-2.73, 3.64, 20.81], [-4.0, 4.19, 20.75], [-3.67, 1.38, 31.08], [-4.79, 0.55, 31.08], [-3.65, 1.39, 27.56], [-4.94, 1.94, 27.56], [-3.67, 1.41, 24.1], [-4.8, 0.57, 24.09], [-3.7, 1.42, 20.8], [-4.98, 1.97, 20.78], [-4.63, -0.84, 31.08], [-5.76, -1.68, 31.08], [-4.62, -0.84, 27.56], [-5.9, -0.28, 27.56], [-4.64, -0.82, 24.08], [-5.76, -1.66, 24.09], [-4.65, -0.81, 20.66], [-5.94, -0.26, 20.7], [-5.6, -3.07, 31.08], [-6.72, 6.67, 31.08], [-5.58, -3.07, 27.56], [-6.87, -2.51, 27.56], [-5.6, -3.05, 24.1], [-6.73, -3.88, 24.12], [-5.61, -3.04, 20.72], [-6.89, -2.49, 20.79], [-6.56, 5.28, 31.08], [-7.69, 4.44, 31.08], [-6.54, 5.28, 27.56], [-7.83, 5.84, 27.56], [-6.56, 5.3, 24.12], [-7.69, 4.47, 24.13], [-6.59, 5.31, 20.82], [-7.86, 5.86, 20.93], [-7.53, 3.05, 31.08], [-8.65, 2.22, 31.08], [-7.51, 3.06, 27.56], [-8.79, 3.61, 27.56], [-7.53, 3.07, 24.11], [-8.65, 2.24, 24.12], [-7.54, 3.09, 20.78], [-8.83, 3.64, 20.92], [-6.08, 1.11, 31.08], [-7.2, 0.27, 31.08], [-6.06, 1.11, 27.56], [-7.35, 1.66, 27.56], [-6.08, 1.13, 24.1], [-7.21, 0.29, 24.09], [-6.11, 1.14, 20.69], [-7.39, 1.69, 20.8], [-7.04, -1.12, 31.08], [-8.17, -1.95, 31.08], [-7.03, -1.12, 27.56], [-8.31, -0.56, 27.56], [-7.04, -1.1, 24.09], [-8.17, -1.93, 24.1], [-7.05, -1.1, 20.75], [-8.34, -0.54, 20.7], [-8.01, -3.35, 31.08], [-9.13, -4.18, 31.08], [-7.99, -3.34, 27.56], [-0.12, 2.5, 27.56], [-8.01, -3.32, 24.11], [-9.13, -4.16, 24.12], [-8.02, -3.33, 20.8], [-0.15, 2.54, 20.8]], "relaxed_positions_A": [[-7.62, -0.88, 7.32], [-6.1, -1.76, 9.55], [-7.63, -2.64, 10.71], [-7.63, -0.88, 11.86], [-6.1, -1.76, 14.11], [-7.61, -0.88, 16.37], [-7.63, -2.63, 17.53], [-6.1, -1.76, 18.73], [-4.57, -0.88, 7.32], [-3.05, 8.81, 9.55], [-4.58, 7.93, 10.71], [-4.58, -0.88, 11.86], [-3.05, -1.76, 14.11], [-4.58, -0.87, 16.41], [-4.58, 7.93, 17.55], [-3.04, -1.76, 18.72], [-6.1, 1.76, 7.32], [-4.58, 0.88, 9.55], [-6.1, -0.0, 10.71], [-6.1, 1.76, 11.86], [-4.58, 0.88, 14.11], [-6.1, 1.76, 16.37], [-6.11, 0.01, 17.57], [-4.59, 0.89, 18.73], [-7.62, 4.4, 7.32], [-6.1, 3.52, 9.55], [-7.63, 2.64, 10.71], [-7.63, 4.4, 11.86], [-6.1, 3.52, 14.11], [-7.63, 4.41, 16.35], [-7.64, 2.65, 17.5], [-6.12, 3.54, 18.65], [-3.05, 1.76, 7.32], [-1.52, 0.88, 9.55], [-3.05, -0.0, 10.71], [-3.05, 1.76, 11.86], [-1.53, 0.88, 14.11], [-3.06, 1.75, 16.36], [-3.05, 0.01, 17.56], [-1.52, 0.9, 18.66], [-4.57, 4.4, 7.32], [-3.05, 3.52, 9.55], [-4.58, 2.64, 10.71], [-4.58, 4.4, 11.86], [-3.05, 3.52, 14.11], [-4.58, 4.4, 16.34], [-4.58, 2.64, 17.54], [-3.04, 3.53, 18.61], [-6.1, 7.05, 7.32], [-4.58, 6.17, 9.55], [-6.1, 5.29, 10.71], [-6.1, 7.05, 11.86], [-4.58, 6.17, 14.11], [-6.1, 7.06, 16.38], [-6.1, 5.28, 17.5], [-4.56, 6.15, 18.65], [-9.15, -3.53, 7.32], [-7.63, 6.17, 9.55], [-9.15, 5.29, 10.71], [-9.15, -3.52, 11.86], [-7.63, -4.41, 14.11], [-9.15, -3.52, 16.35], [-9.16, -5.28, 17.5], [-7.64, 6.16, 18.65], [-1.52, 4.4, 7.32], [-9.15, -1.76, 9.55], [-1.52, 2.64, 10.71], [-1.52, 4.4, 11.86], [0.0, 3.52, 14.11], [-1.52, 4.41, 16.32], [-1.51, 2.65, 17.5], [-0.0, 3.55, 18.63], [-3.05, 7.05, 7.32], [-1.52, 6.17, 9.55], [-3.05, 5.29, 10.71], [-3.05, 7.05, 11.86], [-1.53, 6.17, 14.11], [-3.06, 7.07, 16.35], [-3.06, 5.28, 17.49], [-1.55, 6.17, 18.62], [-9.15, 1.76, 7.32], [-7.63, 0.88, 9.55], [-9.15, -0.0, 10.71], [-9.15, 1.76, 11.86], [-7.63, 0.88, 14.11], [0.0, 7.06, 16.34], [-9.17, 0.02, 17.49], [-7.66, 0.9, 18.67], [-1.52, 9.69, 7.32], [-9.15, 3.52, 9.55], [-1.52, 7.93, 10.71], [-1.52, 9.69, 11.86], [0.0, 8.81, 14.11], [-1.53, 9.7, 16.36], [-1.53, 7.94, 17.52], [-9.15, 3.53, 18.66], [-8.55, 0.83, 30.94], [-0.52, 5.28, 30.94], [-8.53, 0.83, 27.42], [-0.66, 6.67, 27.42], [-8.55, 0.77, 24.08], [-0.52, 5.22, 24.08], [-8.48, 0.86, 20.83], [-0.61, 6.71, 20.77], [-9.03, 5.0, 30.94], [-1.0, 9.45, 30.94], [-9.01, 5.0, 27.42], [-1.14, 0.27, 27.42], [-9.03, 4.94, 24.08], [-1.0, 9.39, 24.08], [-8.97, 5.05, 20.77], [-1.1, 0.33, 20.86], [-0.84, 8.06, 30.94], [-1.96, 7.23, 30.94], [-0.82, 8.06, 27.42], [-2.1, 8.62, 27.42], [-0.84, 8.0, 24.08], [-1.96, 7.17, 24.09], [-0.77, 8.11, 20.82], [-2.06, 8.67, 20.85], [-1.8, 5.84, 30.94], [-2.93, 5.0, 30.94], [-1.78, 5.84, 27.42], [-3.07, 6.4, 27.42], [-1.8, 5.78, 24.08], [-2.93, 4.94, 24.08], [-1.73, 5.88, 20.8], [-3.01, 6.44, 20.71], [-0.36, 3.89, 30.94], [-1.48, 3.06, 30.94], [-0.34, 3.89, 27.42], [-1.62, 4.45, 27.42], [-0.36, 3.83, 24.09], [-1.48, 2.99, 24.09], [-0.29, 3.92, 20.81], [-1.58, 4.48, 20.65], [-1.32, 1.66, 30.94], [-2.44, 0.83, 30.94], [-1.3, 1.67, 27.42], [-2.59, 2.22, 27.42], [-1.33, 1.6, 24.09], [-2.45, 0.77, 24.09], [-1.27, 1.7, 20.83], [-2.55, 2.26, 20.73], [-2.28, -0.56, 30.94], [-3.41, -1.4, 30.94], [-2.27, -0.56, 27.42], [-3.55, -0.0, 27.42], [-2.29, -0.62, 24.09], [-3.41, -1.46, 24.09], [-2.22, -0.51, 20.78], [-3.51, 0.05, 20.8], [-3.25, 7.78, 30.94], [-4.37, 6.95, 30.94], [-3.23, 7.79, 27.42], [-4.51, -2.23, 27.42], [-3.25, 7.72, 24.09], [-4.37, 6.89, 24.09], [-3.17, 7.84, 20.84], [-4.46, -2.19, 20.79], [-4.21, 5.56, 30.94], [-5.33, 4.72, 30.94], [-4.19, 5.56, 27.42], [-5.48, 6.12, 27.42], [-4.21, 5.5, 24.09], [-5.34, 4.67, 24.08], [-4.15, 5.61, 20.82], [-5.42, 6.15, 20.83], [-5.17, 3.33, 30.94], [-6.3, 2.5, 30.94], [-5.16, 3.34, 27.42], [-6.44, 3.89, 27.42], [-5.18, 3.27, 24.08], [-6.3, 2.44, 24.08], [-5.13, 3.38, 20.82], [-6.4, 3.92, 20.87], [-2.76, 3.61, 30.94], [-3.89, 2.78, 30.94], [-2.75, 3.61, 27.42], [-4.03, 4.17, 27.42], [-2.77, 3.55, 24.09], [-3.89, 2.72, 24.09], [-2.71, 3.65, 20.79], [-3.99, 4.21, 20.75], [-3.73, 1.39, 30.94], [-4.85, 0.55, 30.94], [-3.71, 1.39, 27.42], [-5.0, 1.94, 27.42], [-3.73, 1.33, 24.09], [-4.86, 0.49, 24.09], [-3.69, 1.43, 20.83], [-4.96, 1.98, 20.83], [-4.69, -0.84, 30.94], [-5.82, -1.67, 30.94], [-4.67, -0.84, 27.42], [-5.96, -0.28, 27.42], [-4.7, -0.9, 24.09], [-5.82, -1.74, 24.09], [-4.63, -0.8, 20.75], [-5.92, -0.26, 20.78], [-5.66, -3.07, 30.94], [-6.78, 6.67, 30.94], [-5.64, -3.06, 27.42], [-6.92, -2.51, 27.42], [-5.66, -3.13, 24.09], [-6.78, -3.96, 24.08], [-5.58, -3.03, 20.78], [-6.86, -2.47, 20.85], [-6.62, 5.28, 30.94], [-7.74, 4.45, 30.94], [-6.6, 5.28, 27.42], [-7.89, 5.84, 27.42], [-6.62, 5.22, 24.08], [-7.75, 4.39, 24.07], [-6.56, 5.32, 20.78], [-7.83, 5.88, 20.88], [-7.58, 3.05, 30.94], [-8.71, 2.22, 30.94], [-7.57, 3.06, 27.42], [-8.85, 3.61, 27.42], [-7.58, 2.99, 24.08], [-8.71, 2.16, 24.08], [-7.53, 3.09, 20.76], [-8.81, 3.65, 20.88], [-6.14, 1.11, 30.94], [-7.26, 0.27, 30.94], [-6.12, 1.11, 27.42], [-7.41, 1.67, 27.42], [-6.14, 1.05, 24.08], [-7.26, 0.21, 24.09], [-6.08, 1.14, 20.77], [-7.37, 1.69, 20.85], [-7.1, -1.12, 30.94], [-8.23, -1.95, 30.94], [-7.08, -1.12, 27.42], [-8.37, -0.56, 27.42], [-7.1, -1.18, 24.09], [-8.23, -2.01, 24.09], [-7.03, -1.1, 20.82], [-8.32, -0.53, 20.74], [-8.07, -3.34, 30.94], [-9.19, -4.18, 30.94], [-8.05, -3.34, 27.42], [-0.18, 2.5, 27.42], [-8.07, -3.41, 24.09], [-9.2, -4.24, 24.08], [-8.0, -3.31, 20.8], [-0.13, 2.53, 20.79]], "largest_force_eV_per_A": 0.135}, "notes_on_the_results": {"warnings": ["C has few states at its Fermi level, which its faces, strain or doping can therefore move, and it's calculated without spin–orbit coupling. On this k-mesh its slab shows a gap of 0.27 eV, within which that level is unsure, and the standard errors allow half of it."]}, "run_times": ["structure search with the learned potential PET-MAD and D3 (248 atoms): 840 s on 16 vCPUs (Intel Xeon).", "r²SCAN+rVV10 relaxation of a slab in our DFT code, 3 runs (96 to 248 atoms): 91 to 1,847 s each on 16 vCPUs (AMD EPYC).", "r²SCAN+rVV10 single point of a slab in our DFT code (248 atoms): 585 s on 60 vCPUs (Intel Xeon).", "r²SCAN+rVV10 single point of a slab in our DFT code, 2 runs (96 to 152 atoms): 190 to 238 s each on 16 vCPUs (AMD EPYC, Intel Xeon)."]}